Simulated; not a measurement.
{"formula": "La2W2O9", "space_group": "P-1", "property": "phonon spectrum", "method": {"name": "harmonic phonons by finite displacements in r²SCAN", "program": "The DFT code for the forces and phonopy 4.13 for the interpolation, with our own scripts for the force constants and sums", "known_error": "In our tests of r²SCAN on insulators without moments, the highest optical frequency at Γ, without any longitudinal shift, was typically 1.3% from the measured one (91 crystals) and the entropy at 298 K 1.2% (62), with nine in ten within about 6 and 4%, but one soft polar mode was 30% too low."}, "notes": ["The force constants are from frozen waves at 8 distinct wavevectors, on a superlattice that is at least 14 Å across.", "The LO–TO splitting is from Born charges and ε∞ found by perturbation theory with r²SCAN.", "The optical frequencies at Γ are without the shift of the longitudinal modes.", "The sums over the modes are given whether or not the crystal survives to each temperature, and leave out anharmonicity and thermal expansion.", "An instability between the calculated wavevectors could be missed, as could a weak one to a uniform strain.", "The Debye temperature is that of a Debye spectrum with the same mean frequency, and can lie far from the usual one, which rests on the sound waves.", "The dispersion's lines are in the reciprocal axes of the conventional cell, and run from Γ up to the wave that doubles the primitive cell. A point with * is interpolated, which is least sure for the lowest branches, and can make a real mode imaginary. At ζ = 0 the longitudinal modes have their shift for that direction.", "Wavevectors q are in the reciprocal axes of the conventional cell.", "The values leave out spin–orbit coupling.", "The remaining notes are on the crystal's structure and ground state.", "In a wide-gap oxide of Ti, V, Nb, Ta, Mo or W, the gap in r²SCAN is typically 0 to 15% below the measured edge of absorption, by our tests."], "values": {"has_imaginary_modes": false, "highest_frequency_cm-1": 922, "optical_frequencies_at_gamma_cm-1": [64, 72, 79, 82, 88, 92, 94, 104, 112, 113, 115, 121, 123, 125, 138, 144, 151, 153, 158, 162, 171, 179, 183, 192, 196, 201, 208, 208, 229, 230, 250, 267, 270, 278, 284, 286, 297, 311, 328, 329, 335, 339, 351, 360, 362, 379, 383, 386, 397, 402, 412, 421, 428, 475, 478, 481, 486, 557, 574, 578, 614, 646, 670, 729, 731, 738, 759, 759, 769, 797, 829, 884, 886, 906, 915], "highest_longitudinal_frequency_at_gamma_cm-1": 921, "frequencies_at_zone_boundary_cm-1": {"q = (0, 1/2, 1/2)": [38, 63, 64, 73, 80, 85, 92, 94, 96, 98, 106, 117, 119, 121, 127, 132, 134, 143, 145, 145, 152, 153, 168, 175, 176, 184, 188, 195, 199, 205, 219, 226, 239, 263, 267, 271, 278, 291, 297, 305, 305, 320, 337, 339, 344, 361, 363, 370, 383, 390, 398, 400, 416, 422, 437, 440, 454, 466, 478, 491, 546, 588, 616, 630, 643, 680, 725, 731, 740, 758, 765, 778, 843, 850, 886, 886, 910, 914], "q = (0, 0, 1/2)": [42, 50, 56, 60, 76, 77, 90, 92, 97, 98, 104, 112, 112, 120, 122, 124, 131, 137, 139, 149, 157, 158, 167, 169, 182, 186, 193, 200, 202, 209, 217, 217, 235, 259, 260, 270, 275, 282, 291, 294, 319, 320, 343, 347, 351, 360, 360, 373, 375, 380, 403, 406, 412, 420, 422, 452, 461, 474, 479, 482, 570, 573, 604, 607, 643, 674, 726, 739, 742, 763, 766, 794, 838, 852, 886, 890, 910, 913], "q = (1/2, 1/2, 1/2)": [48, 59, 73, 83, 84, 88, 94, 96, 102, 104, 108, 110, 112, 117, 118, 123, 130, 136, 144, 153, 154, 164, 167, 171, 174, 185, 196, 201, 211, 212, 222, 228, 240, 241, 263, 267, 289, 291, 292, 306, 312, 316, 321, 333, 345, 363, 364, 367, 390, 391, 391, 407, 409, 421, 427, 432, 453, 465, 482, 486, 562, 566, 613, 618, 640, 686, 719, 734, 736, 770, 776, 795, 808, 841, 883, 886, 920, 921], "q = (0, 1/2, 0)": [49, 50, 55, 65, 72, 83, 90, 93, 94, 96, 101, 116, 118, 123, 124, 130, 136, 137, 145, 149, 151, 154, 166, 173, 178, 179, 189, 193, 212, 215, 223, 229, 229, 255, 260, 261, 262, 280, 294, 302, 311, 312, 331, 344, 352, 360, 366, 376, 383, 388, 397, 402, 412, 432, 442, 449, 456, 474, 480, 487, 572, 574, 607, 610, 644, 676, 739, 742, 743, 752, 778, 786, 803, 863, 886, 886, 909, 915], "q = (1/2, 0, 0)": [50, 52, 56, 61, 77, 81, 82, 93, 102, 103, 109, 111, 114, 115, 120, 124, 126, 129, 138, 143, 150, 167, 167, 170, 174, 179, 195, 197, 205, 214, 216, 234, 242, 250, 270, 276, 280, 283, 290, 313, 316, 322, 327, 344, 349, 358, 361, 371, 376, 378, 390, 400, 405, 415, 431, 432, 465, 474, 490, 505, 564, 572, 594, 629, 638, 691, 723, 734, 740, 752, 778, 783, 827, 831, 886, 887, 916, 922], "q = (1/2, 1/2, 0)": [51, 60, 67, 71, 77, 85, 92, 93, 94, 96, 102, 109, 120, 122, 127, 129, 130, 139, 142, 145, 157, 158, 161, 168, 172, 177, 187, 201, 209, 217, 221, 227, 251, 255, 261, 264, 276, 280, 290, 295, 305, 320, 325, 343, 352, 363, 367, 372, 378, 384, 390, 396, 412, 418, 432, 439, 464, 479, 480, 504, 571, 580, 582, 610, 641, 686, 728, 745, 745, 760, 764, 789, 789, 858, 887, 890, 915, 920], "q = (1/2, 0, 1/2)": [57, 68, 70, 75, 76, 82, 93, 98, 99, 102, 104, 109, 111, 115, 121, 121, 131, 138, 141, 142, 149, 153, 172, 174, 177, 191, 196, 201, 209, 211, 215, 228, 244, 259, 259, 260, 270, 277, 284, 309, 316, 333, 333, 336, 347, 352, 365, 365, 392, 394, 395, 401, 412, 416, 428, 437, 463, 478, 480, 485, 560, 582, 614, 622, 634, 678, 727, 732, 737, 765, 771, 799, 820, 839, 886, 889, 917, 920]}, "dispersion_cm-1": {"(ζ, 0, 0)": {"ζ = 0": [0, 0, 0, 64, 72, 80, 82, 89, 92, 93, 103, 113, 113, 115, 121, 125, 127, 144, 151, 153, 157, 162, 171, 172, 179, 183, 192, 196, 204, 207, 208, 230, 233, 250, 268, 271, 278, 286, 297, 308, 326, 328, 335, 337, 349, 360, 360, 362, 379, 386, 387, 397, 412, 415, 428, 434, 475, 479, 481, 492, 557, 578, 607, 614, 646, 693, 729, 732, 738, 759, 769, 794, 797, 858, 885, 886, 915, 920], "ζ = 1/4*": [28, 30, 62, 70, 71, 76, 85, 86, 92, 97, 101, 109, 111, 117, 120, 123, 128, 143, 148, 148, 156, 157, 169, 173, 180, 181, 190, 198, 202, 212, 219, 225, 241, 248, 269, 273, 279, 286, 292, 311, 321, 326, 328, 340, 352, 356, 363, 367, 375, 385, 387, 397, 411, 414, 429, 434, 470, 475, 486, 500, 559, 577, 598, 622, 643, 692, 724, 735, 739, 755, 774, 787, 809, 848, 884, 888, 915, 921], "ζ = 1/2": [50, 52, 56, 61, 77, 81, 82, 93, 102, 103, 109, 111, 114, 115, 120, 124, 126, 129, 138, 143, 150, 167, 167, 170, 174, 179, 195, 197, 205, 214, 216, 234, 242, 250, 270, 276, 280, 283, 290, 313, 316, 322, 327, 344, 349, 358, 361, 371, 376, 378, 390, 400, 405, 415, 431, 432, 465, 474, 490, 505, 564, 572, 594, 629, 638, 691, 723, 734, 740, 752, 778, 783, 827, 831, 886, 887, 916, 922]}, "(0, ζ, 0)": {"ζ = 0": [0, 0, 0, 64, 72, 82, 82, 92, 93, 96, 103, 113, 113, 115, 123, 125, 138, 141, 144, 151, 153, 159, 162, 176, 179, 188, 192, 196, 206, 207, 211, 230, 241, 250, 269, 277, 278, 286, 291, 297, 311, 328, 335, 336, 350, 360, 361, 362, 383, 386, 397, 402, 412, 415, 428, 450, 475, 480, 481, 487, 571, 578, 600, 614, 646, 678, 729, 738, 743, 759, 763, 797, 801, 866, 884, 886, 910, 915], "ζ = 1/4*": [26, 27, 48, 71, 77, 82, 84, 92, 98, 99, 101, 106, 109, 116, 122, 132, 136, 138, 144, 150, 153, 159, 165, 168, 184, 188, 193, 195, 201, 212, 214, 232, 238, 250, 265, 269, 271, 284, 292, 300, 308, 321, 331, 345, 348, 357, 363, 373, 381, 389, 397, 404, 406, 427, 433, 447, 468, 479, 482, 486, 571, 577, 603, 612, 644, 677, 734, 739, 744, 754, 771, 792, 802, 864, 884, 887, 910, 915], "ζ = 1/2": [49, 50, 55, 65, 72, 83, 90, 93, 94, 96, 101, 116, 118, 123, 124, 130, 136, 137, 145, 149, 151, 154, 166, 173, 178, 179, 189, 193, 212, 215, 223, 229, 229, 255, 260, 261, 262, 280, 294, 302, 311, 312, 331, 344, 352, 360, 366, 376, 383, 388, 397, 402, 412, 432, 442, 449, 456, 474, 480, 487, 572, 574, 607, 610, 644, 676, 739, 742, 743, 752, 778, 786, 803, 863, 886, 886, 909, 915]}, "(0, 0, ζ)": {"ζ = 0": [0, 0, 0, 64, 72, 80, 82, 89, 92, 93, 103, 112, 113, 115, 121, 125, 134, 138, 150, 151, 153, 162, 171, 173, 179, 191, 192, 196, 201, 207, 211, 230, 232, 251, 267, 271, 278, 286, 289, 297, 315, 328, 333, 335, 349, 360, 362, 364, 379, 386, 392, 397, 412, 412, 428, 458, 475, 478, 481, 488, 573, 578, 580, 614, 646, 672, 729, 738, 744, 759, 767, 797, 822, 865, 886, 887, 907, 915], "ζ = 1/4*": [24, 30, 52, 64, 72, 80, 82, 83, 92, 99, 106, 109, 112, 119, 122, 127, 132, 138, 144, 151, 157, 158, 170, 171, 181, 190, 192, 195, 203, 207, 212, 227, 235, 251, 267, 270, 272, 286, 290, 299, 316, 323, 335, 345, 349, 357, 363, 370, 377, 381, 397, 402, 412, 415, 427, 455, 469, 476, 479, 485, 572, 576, 589, 614, 644, 673, 728, 738, 744, 761, 767, 795, 828, 860, 885, 889, 908, 915], "ζ = 1/2": [42, 50, 56, 60, 76, 77, 90, 92, 97, 98, 104, 112, 112, 120, 122, 124, 131, 137, 139, 149, 157, 158, 167, 169, 182, 186, 193, 200, 202, 209, 217, 217, 235, 259, 260, 270, 275, 282, 291, 294, 319, 320, 343, 347, 351, 360, 360, 373, 375, 380, 403, 406, 412, 420, 422, 452, 461, 474, 479, 482, 570, 573, 604, 607, 643, 674, 726, 739, 742, 763, 766, 794, 838, 852, 886, 890, 910, 913]}}, "density_of_states": {"bin_width_cm-1": 50, "percent_of_modes": [2, 11, 13, 10, 7, 8, 7, 8, 6, 5, 0, 3, 3, 1, 4, 4, 2, 3, 3]}, "mean_frequency_cm-1": 357, "mean_frequency_by_element_cm-1": {"La": 123, "W": 201, "O": 444}, "debye_temperature_of_the_mean_frequency_K": 685, "widest_gap_cm-1": 40, "branch_groups": [{"branches": 60, "range_cm-1": [0, 506], "kinetic_energy_percent": {"O": 62, "La": 20, "W": 18}}, {"branches": 5, "range_cm-1": [546, 646], "kinetic_energy_percent": {"O": 96}}, {"branches": 1, "range_cm-1": [670, 702], "kinetic_energy_percent": {"O": 98}}, {"branches": 10, "range_cm-1": [719, 891], "kinetic_energy_percent": {"O": 93}}, {"branches": 2, "range_cm-1": [906, 922], "kinetic_energy_percent": {"O": 98}}], "zero_point_energy_meV_per_atom": 66.4, "vibrational_free_energy_meV_per_atom": {"50 K": 66, "100 K": 64, "200 K": 53, "298 K": 34, "600 K": -60, "1000 K": -239}, "vibrational_entropy_J_per_K_mol_atoms": {"50 K": 2.0, "100 K": 6.4, "200 K": 14.9, "298 K": 21.8, "600 K": 36.7, "1000 K": 48.8}, "isochoric_heat_capacity_J_per_K_mol_atoms": {"50 K": 4.0, "100 K": 9.1, "200 K": 15.5, "298 K": 19.0, "600 K": 23.0, "1000 K": 24.2}, "isochoric_specific_heat_at_298_K_J_per_g_K": 0.313, "mean_on_site_force_constant_N_per_m": {"La": 159, "W": 808, "O": 238}, "rms_displacement_along_one_axis_at_298_K_Å": {"La": 0.081, "W": 0.066, "O": 0.096}, "rms_displacement_along_one_axis_at_0_K_Å": {"La": 0.035, "W": 0.028, "O": 0.059}, "rms_displacement_by_axis_at_298_K_Å": {"La": {"a": 0.073, "b": 0.088, "c": 0.082}, "W": {"a": 0.063, "b": 0.068, "c": 0.064}, "O": {"a": 0.091, "b": 0.099, "c": 0.095}}}, "measured": ["Measured: standard entropy 255 J/(mol K), or 19.6 J/(K·mol of atoms).", "Measured: standard entropy 255 J/(mol K)."], "structure": {"cell": {"a": 7.048, "b": 7.292, "c": 7.304, "alpha": 70.42, "beta": 83.41, "gamma": 84.98}, "sites": [["La", "2i", 0.124, 0.4123, 0.2708], ["La", "2i", 0.3427, 0.8486, 0.742], ["W", "2i", 0.2219, 0.9385, 0.2711], ["W", "2i", 0.3435, 0.3543, 0.7971], ["O", "2i", 0.0091, 0.0955, 0.2288], ["O", "2i", 0.1581, 0.7459, 0.4909], ["O", "2i", 0.1545, 0.354, 0.65], ["O", "2i", 0.1818, 0.5282, 0.9038], ["O", "2i", 0.2275, 0.8181, 0.0887], ["O", "2i", 0.3127, 0.0899, 0.4166], ["O", "2i", 0.3564, 0.1973, 0.0544], ["O", "2i", 0.4786, 0.4649, 0.292], ["O", "2i", 0.4873, 0.1542, 0.7233]], "relaxed_in": "r²SCAN", "starting_structure": "a measured one from the Crystallography Open Database"}, "ground_state": {"method": "r²SCAN", "program": "dft", "energy_above_hull_meV_per_atom": 0, "magnetic_order": "none"}, "notes_on_the_results": {"notes": ["The zone's boundary is listed only where a wave doubles the cell. The softest mode there has 48% of its kinetic energy on La, 37% on W and 15% on O. La moves furthest."]}, "run_times": {"this_property": ["r²SCAN single point, 352 runs: from 10 s (26 atoms, 48 k-points) to 77 s (52 atoms, 24 k-points) on 16 vCPUs, summing to 2.8 h.", "r²SCAN DFPT permittivity and Born charges with their ground state (26 atoms, 36 k-points, further k-points of its own for the field's response): 4 s on one H100 GPU.", "phonopy, phonon spectrum and thermal properties from given force constants (26 atoms): 10 s on 4 vCPUs (AMD EPYC).", "phonopy, phonon density of states from given force constants (26 atoms): 4 s on 4 vCPUs (AMD EPYC).", "phonopy, phonon dispersion from given force constants (26 atoms): 2 s on 4 vCPUs (AMD EPYC).", "Together these used 44 vCPU-hours and 4 s of an H100."]}}